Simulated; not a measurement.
{"formula": "Hf5GaSb3", "space_group": "P6_3/mcm", "property": "Mössbauer parameters", "of": {"nucleus": "121Sb"}, "method": {"name": "r²SCAN", "program": "dft", "known_error": "In our tests its isomer shifts missed 16 measured ones by 0.5 mm/s on average, and its quadrupole couplings missed 83 measured ones of various elements, three of them Sb's, by 10% in the median."}, "notes": ["The parameters are for atoms at rest. Velocities are for the γ ray of 37.13 keV. The coupling is eQVzz, for the ground level's tabulated quadrupole moment Q of −543 mb (Stone, IAEA, INDC(NDS)-0833, 2021).", "The isomer shift is against InSb, from the density at the nucleus by a straight line that is fitted to the measured shifts of 16 sites. In our tests that line put InSb itself at +0.47 mm/s, and not at zero. How well it ranks similar crystals hasn't been tested.", "Spin–orbit coupling is left out, which can move the gradients at and beside Hf and Sb. In our tests it moved some heavy elements' by next to nothing, and Bi's in Bi₂Se₃ by over half."], "structure": {"cell": {"a": 8.583, "c": 5.76}, "sites": [["Hf", "4d", "1/3", "2/3", 0], ["Hf", "6g", 0.2682, 0, 0.25], ["Ga", "2b", 0, 0, 0], ["Sb", "6g", 0.6098, 0, 0.25]], "relaxed_in": "r²SCAN", "starting_structure": "a calculated one from the Materials Cloud three-dimensional crystals database, as copied in the data set Massive Atomic Diversity"}, "values": {"sites": {"Sb": {"isomer_shift_mm_per_s": 2.08, "quadrupole_coupling_mm_per_s": 1.77, "Vzz_1e21_V_per_m2": -4.04, "asymmetry": 0.79, "Vzz_axis": "at right angles to c"}}}, "ground_state": {"method": "r²SCAN", "program": "dft", "energy_above_hull_meV_per_atom": 0, "magnetic_order": "none"}, "notes_on_the_results": {"notes": ["By Löwdin's projections, Sb's valence shell holds 1.42 s and 3.53 p electrons, of which the p orbital along the axis of Vzz holds 1.22 electrons, and the two across it 1.16 each on average. These counts move charge from anions to cations, so they compare only between sites with like neighbours, and to about 0.03 electron. In our tests an imbalance of under 0.2 electron followed the gradient poorly. In a few test crystals an s electron was worth about −19 mm/s of shift, and a p electron +1.", "The remaining notes are on the crystal's structure and ground state.", "Spin–orbit coupling takes the ground state's density of states at the Fermi level from 0.35 to 0.28 per eV per atom."]}, "run_times": {"this_property": ["r²SCAN single point with electric field gradients, 2 runs (18 atoms): 20 s (324 k-points) and 30 s (704 k-points) on 16 vCPUs (AMD EPYC).", "r²SCAN single point (18 atoms, 324 k-points): 35 s on 16 vCPUs (AMD EPYC).", "Together these used 23 vCPU-minutes."]}}